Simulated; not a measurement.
{"formula": "HgNp2Cl7", "space_group": "Cmmm", "property": "magnetic ground state among collinear orders", "method": {"name": "r²SCAN+rVV10", "program": "dft", "known_error": "On compounds of Ce, Yb and the actinides in our tests, it told rightly whether a magnet has a net moment or is an antiferromagnet in 29 of 41, and gave moments to 30 of 43 that have no magnetic order."}, "notes": ["The moments are spins alone, and a site's is that within a sphere whose radius is about 0.4 of its atom's shortest bond.", "The values with spin–orbit coupling rest on a further run, with no atom moved and the spins started along c. All the others leave it out. A small change in an actinide's spin doesn't show that the coupling matters little.", "A partly filled 5f shell has several states in r²SCAN, and a calculation can end in one that is up to 0.1 eV per atom above the lowest, with another gap and another ranking of the magnetic orders.", "The moments on neptunium are the spins alone, without the orbital moment, which opposes the spin and is usually as large or larger. The real moments on neptunium, and their order, may be quite different, or they may vanish.", "The fillings of the 5f orbitals in these states weren't compared, so some of the difference between them may not be a coupling of the spins.", "r²SCAN+rVV10 can give a metal moments that are too large, or that the real one lacks, and can choose the wrong order."], "caution": "Some of these results are doubtful; see the notes after them.", "structure": {"cell": {"a": 8.471, "b": 13.623, "c": 5.431}, "sites": [["Hg", "2a", 0, 0, 0], ["Np", "4j", 0, 0.2985, 0.5], ["Cl", "2c", 0.5, 0, 0.5], ["Cl", "4i", 0, 0.2962, 0], ["Cl", "8q", 0.1893, 0.1373, 0.5]], "relaxed_in": "r²SCAN+rVV10", "starting_structure": "a calculated one from the Alexandria database"}, "values": {"magnetic_order": "antiferromagnetic", "kind_of_order_is_decided_in_this_method": true, "net_moment_μB_per_formula_unit": 0.0, "site_moments_μB": {"Np": [3.33, -3.33]}, "with_spin_orbit": {"sizes_of_spin_moments_μB": {"Np": 3.14}}, "without_it_on_the_same_k_points": {"sizes_of_spin_moments_μB": {"Np": 3.33}}, "list_of_orders": [{"order": "spins opposed in half of the Np–Np pairs at 4.47 Å, all at 5.40 Å and none at 5.48 Å", "energy_meV_per_magnetic_atom": -128}, {"order": "spins opposed in half of the Np–Np pairs at 4.47 Å, none at 5.40 Å and none at 5.48 Å", "energy_meV_per_magnetic_atom": -125}, {"order": "spins opposed in half of the Np–Np pairs at 4.47 Å, all at 5.40 Å and all at 5.48 Å", "energy_meV_per_magnetic_atom": -124}, {"order": "spins opposed in half of the Np–Np pairs at 4.47 Å, none at 5.40 Å and all at 5.48 Å", "energy_meV_per_magnetic_atom": -120}, {"order": "the ground state's order (spins opposed in none of the Np–Np pairs at 4.47 Å, all at 5.40 Å and none at 5.48 Å)", "energy_meV_per_magnetic_atom": -119}, {"order": "parallel spins", "energy_meV_per_magnetic_atom": 0}]}, "ground_state": {"method": "r²SCAN+rVV10", "program": "dft", "energy_above_hull_meV_per_atom": 189}, "notes_on_the_results": {"notes": ["By their coarse meshes of k-points, the list's energies can be several meV off.", "Spins are parallel out to 4.44 Å, and opposed in all of the Np–Np pairs at 5.43 Å and in none at 5.49 Å. The spins form alternating (001) layers, 5.4 Å apart. The pairs that Cl bridges at over 140° are Np–Cl–Np at 5.43 Å (179°), all opposed; and Np–Cl–Np at 5.49 Å (180°), all parallel.", "This is the lowest state found from 12 collinear starts. The list's distances and energies, per Np, are from rougher runs with fewer k-points, on the structure relaxed from parallel spins. With the two compared states relaxed and with the full k-points, this state lies 167 meV per Np below parallel spins. The order that is lowest in the list was relaxed too, and ended clearly higher. The list leaves out further states, from −107 up.", "r²SCAN puts the filled 5f levels of neptunium too high and the empty ones too low, which can close a gap. Such salts are usually insulators, so the real crystal may well have a gap.", "Spin–orbit coupling takes the ground state's density of states at the Fermi level from 0.52 to 0.96 per eV per atom. So large a change may come from a sharp peak, and is then unreliable."]}}